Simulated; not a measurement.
{"conductor": "Al3Sc (L12)", "boundary": "Σ3 (112)[1-10] symmetric tilt boundary", "disorientation_deg": 60.0, "guest": "Mo in place of Al", "series": ["The resistance that guests add to the Σ3 (112)[1-10] symmetric tilt boundary of Al3Sc (L12)", "The resistance that Mo adds to conductors' grain boundaries"], "method": "Landauer transmission at zero bias between two semi-infinite perfect crystals, from plane-wave PAW DFT in our DFT code, in r²SCAN, PBEsol and LAK (the meta-GGA of Lebeda, Aschebrock and Kümmel), all on one structure. The junction's potential comes from a slab of 236 atoms, with about 15 Å or more of each crystal, k-points that span 38 Å or more, a Gaussian smearing of 0.1 eV and no search for lower electronic states. Each crystal's potential comes from a bulk run of its own. The plane waves fade out smoothly around 450 eV in r²SCAN, 300 eV in PBEsol and 570 eV in LAK. The conductance per area, G, is averaged over the electrons' energies at 300 K, with the atoms at rest, and is summed over 397 inequivalent k-points in r²SCAN, which the program refined. With G₁ and G₂ the perfect crystals' ballistic conductances, the specific resistance is 1/G − (1/G₁ + 1/G₂)/2, a formula that takes the arriving electrons' directions to be randomised. 1 fΩ m² is 10⁻¹⁵ Ω m². Those sizes and methods are of the cell with 1.22 guests per nm². The clean boundary has the same cutoffs, in its own repeat.", "structure_found_by": "The clean boundary is flat, ordered and at 0 K. 9,263 trials on interatomic potentials, ranked by the learned potential PET-MAD, proposed its forms, at the crystal's own composition. r²SCAN relaxed the best in a periodic bicrystal, whose boundaries are about 13 Å apart, and this is the lowest that ended soundly, or the simplest that ties with it. It was then set between two perfect crystals at r²SCAN's lattice, which were held at the offset of that bicrystal's grains, and r²SCAN relaxed the 19 Å between them again, in a slab with about 7 Å or more of each. At 0.61 guests per nm², a learned potential proposed the guest's sites, r²SCAN relaxed 7 of them, and the lowest sound one was taken. Each denser cell starts from that site in a smaller repeat, with no new search, so it needn't be the lowest form at its coverage, and whether it would form wasn't calculated. Every cell was relaxed as a bicrystal with guests at one of its two boundaries, whose grains could part and slide, and then between perfect crystals as the clean one was. The guests are an ordered array, and not a random one. The dilute guest had no moment over 0.1 μB, so no cell has spin.", "tests": "On 15 ordered grain boundaries in 11 conductors, 25 Å of each crystal in the slab changed the resistance by at most 0.5%. Relaxing a region about 10 Å thicker around each of those boundaries changed its resistance by at most 2%. As a second code, SIESTA with TBtrans repeated 200 of our smaller ordered boundaries in PBEsol, on the same structures and by the same formula. Of those, 95 had a guest, and 183 were drawn at random. It gave no result on 2 more. Our DFT code's whole resistance differed from SIESTA's by a median 1.3%, and by at most 20%. In seven null tests, in which the guest was the host's own atom in a shaken supercell, the resistance came within 1.5% of the clean boundary's, and our margin for a real change is twice that. Without the refined run, what the guests add in the main method moved by a median 0.2% of the clean boundary's resistance, and by at most 3%, in 51 cells of 19 cases. A null test at copper's coherent twin was then 3.6% off, so without that run the margin is 7% at a boundary that reflects under a tenth.", "lab_check": "We found no usable measurement of what a known amount of an impurity adds to a boundary's resistance. On elemental metals' clean boundaries this method missed its lab check, as in earlier studies, since real polycrystals resisted up to several times as much.", "the_dilute_site": {"about": "In r²SCAN, PBEsol and RPBE, on r²SCAN's structures, scaled to each method's lattice, at a fixed length and at 0 K. A negative energy favours the boundary over the guest's lowest such site in the bulk. In 20 tests, twice the area moved such an energy by about 0.04 eV on average (3 to 6% of the mean size), and by 0.2 eV at most. The lab check above isn't of these energies.", "sort": "in place of Al", "distance_from_the_boundary's_plane_A": 0.41, "segregation_energy_eV": {"r²SCAN": -0.82, "PBEsol": -0.62, "RPBE": -0.57}}, "by_coverage": [{"guests_per_nm2": 0.61, "guests'_spacing_along_their_rows_and_between_those_A": [13.6, 12.1], "doubts": ["Some of these results are doubtful; see the notes after them."], "results": {"r²SCAN": {"specific_resistance_fOhm_m2": 1.74, "conductance_per_fOhm_m2": 0.2839, "perfect_crystal's_ballistic_conductance_per_fOhm_m2": 0.562, "percent_of_channels_reflected": 49.5, "program's_estimate_of_the_k_sum's_error_in_the_conductance_percent": 0.7}, "PBEsol": {"specific_resistance_fOhm_m2": 1.71, "conductance_per_fOhm_m2": 0.2868, "perfect_crystal's_ballistic_conductance_per_fOhm_m2": 0.564, "percent_of_channels_reflected": 49.1, "program's_estimate_of_the_k_sum's_error_in_the_conductance_percent": 0.8}, "LAK": {"specific_resistance_fOhm_m2": 1.75, "conductance_per_fOhm_m2": 0.283, "perfect_crystal's_ballistic_conductance_per_fOhm_m2": 0.561, "percent_of_channels_reflected": 49.6, "program's_estimate_of_the_k_sum's_error_in_the_conductance_percent": 0.7}}, "clean_boundary's_specific_resistance_fOhm_m2": {"r²SCAN": 1.78, "PBEsol": 1.74, "LAK": 1.77}, "added_resistance_fOhm_m2": {"r²SCAN": -0.03, "PBEsol": -0.02, "LAK": -0.02}, "added_as_percent_of_the_clean": {"r²SCAN": -2, "PBEsol": -1, "LAK": -1}, "agreement": "The change is within our margin of 3% in every method.", "in_r²SCAN": {"guest's_neighbours_within_1.25_times_its_shortest_bonds_A": {"Al": [2.61, 2.61, 2.73, 2.76, 2.76, 2.77, 2.77], "Sc": [3.03, 3.03]}, "widening_over_the_clean_boundary_A": 0.02, "grains'_slide_from_the_start_A": 0.06, "largest_change_in_a_distance_under_3.5_A_from_the_start_A": 0.03, "guest's_Bader_charge_e": -1.73}, "notes_on_the_results": {"doubts": ["In r²SCAN and PBEsol and LAK this cell or the clean one lacks the second, refined self-consistent run, so their difference is less sure.", "In the transmission's longer slab r²SCAN leaves a force of 0.10 eV/Å on a relaxed atom."]}}, {"guests_per_nm2": 1.22, "guests'_spacing_along_their_rows_and_between_those_A": [7.1, 11.6], "doubts": ["Some of these results are doubtful; see the notes after them."], "results": {"r²SCAN": {"specific_resistance_fOhm_m2": 1.82, "conductance_per_fOhm_m2": 0.2776, "perfect_crystal's_ballistic_conductance_per_fOhm_m2": 0.561, "percent_of_channels_reflected": 50.5, "program's_estimate_of_the_k_sum's_error_in_the_conductance_percent": 0.9}, "PBEsol": {"specific_resistance_fOhm_m2": 1.8, "conductance_per_fOhm_m2": 0.2802, "perfect_crystal's_ballistic_conductance_per_fOhm_m2": 0.564, "percent_of_channels_reflected": 50.3, "program's_estimate_of_the_k_sum's_error_in_the_conductance_percent": 0.9}, "LAK": {"specific_resistance_fOhm_m2": 1.83, "conductance_per_fOhm_m2": 0.2768, "perfect_crystal's_ballistic_conductance_per_fOhm_m2": 0.561, "percent_of_channels_reflected": 50.6, "program's_estimate_of_the_k_sum's_error_in_the_conductance_percent": 0.9}}, "clean_boundary's_specific_resistance_fOhm_m2": {"r²SCAN": 1.78, "PBEsol": 1.74, "LAK": 1.77}, "added_resistance_fOhm_m2": {"r²SCAN": 0.04, "PBEsol": 0.06, "LAK": 0.05}, "added_as_percent_of_the_clean": {"r²SCAN": 2, "PBEsol": 3, "LAK": 3}, "agreement": "The change is within our margin of 3% in some of the methods.", "in_r²SCAN": {"guest's_neighbours_within_1.25_times_its_shortest_bonds_A": {"Al": [2.62, 2.62, 2.75, 2.78, 2.78, 2.8, 2.8], "Sc": [3.01, 3.01]}, "widening_over_the_clean_boundary_A": 0.03, "grains'_slide_from_the_start_A": 0.18, "largest_change_in_a_distance_under_3.5_A_from_the_start_A": 0.1, "guest's_Bader_charge_e": -1.63}, "notes_on_the_results": {"doubts": ["In r²SCAN and PBEsol and LAK this cell or the clean one lacks the second, refined self-consistent run, so their difference is less sure.", "In the transmission's longer slab r²SCAN leaves a force of 0.10 eV/Å on a relaxed atom."]}}], "the_boundary": {"about": "In r²SCAN, for the clean boundary in the periodic bicrystal. A bond joins unlike atoms within 3.61 Å. An atom is disturbed if its neighbours lie, as a root mean square, over a tenth of the shortest bond from their places in either grain.", "lattice_constants_A": [4.087, 4.087, 4.087], "energy_J_m2": 0.94, "excess_volume_A3_per_A2": 0.29, "repeat's_area_A2": 81.8, "the_boundary's_plane_is": "no mirror or glide plane", "disturbed_atoms_per_nm2": 31.8, "net_bonds_missing_per_nm2": 4.9, "shortest_distances_A": {"bicrystal": {"Al–Al": 2.67, "Al–Sc": 2.76, "Sc–Sc": 3.05}, "bulk": {"Al–Al": 2.89, "Al–Sc": 2.89, "Sc–Sc": 4.09}}}, "structure_at_1.22_guests_per_nm2": {"guest's_place_among_the_atoms_between_counted_from_0": 44, "repeat_in_the_plane_A": [[11.5587, 0.0, 0.0], [0.0, 7.0782, 0.0]], "lower_crystal": {"fills_the_heights_below_A": 3.11, "vectors_A": [[5.7793, 0.0, 0.0], [0.0, 7.0782, 0.0], [-2.8897, 2.3594, 1.6684]], "atoms_A": [["Sc", 8.669, -0.105, 4.361], ["Al", 7.224, -0.105, 6.864], ["Al", 10.114, -0.105, 6.864], ["Al", 8.669, 2.255, 6.03]]}, "atoms_between_A": [["Al", 1.448, 2.258, 3.525], ["Al", 4.33, 2.259, 3.522], ["Al", 7.229, 2.259, 3.522], ["Al", 10.111, 2.258, 3.525], ["Al", 0.0, 6.967, 4.367], ["Al", 5.779, 6.965, 4.364], ["Sc", 8.67, 6.971, 4.36], ["Sc", 2.889, 6.971, 4.36], ["Al", 10.118, 4.614, 5.208], ["Al", 1.441, 4.614, 5.208], ["Al", 4.337, 4.615, 5.206], ["Al", 7.222, 4.615, 5.206], ["Al", 8.669, 2.257, 6.019], ["Al", 2.89, 2.257, 6.019], ["Sc", 5.779, 2.245, 6.014], ["Sc", 0.0, 2.246, 6.03], ["Al", 4.337, 6.957, 6.861], ["Al", 7.221, 6.958, 6.861], ["Al", 10.115, 6.956, 6.868], ["Al", 1.444, 6.955, 6.868], ["Al", 5.779, 4.603, 7.719], ["Al", 0.0, 4.605, 7.738], ["Sc", 2.89, 4.608, 7.747], ["Sc", 8.668, 4.609, 7.748], ["Al", 4.341, 2.238, 8.489], ["Al", 7.218, 2.239, 8.49], ["Al", 10.121, 2.238, 8.513], ["Al", 1.437, 2.238, 8.512], ["Al", 2.887, 6.95, 9.377], ["Al", 8.672, 6.951, 9.378], ["Sc", 0.0, 6.963, 9.368], ["Sc", 5.779, 6.97, 9.366], ["Al", 7.251, 4.652, 10.279], ["Al", 4.308, 4.652, 10.279], ["Al", 1.459, 4.651, 10.325], ["Al", 10.1, 4.652, 10.325], ["Sc", 8.655, 2.249, 10.909], ["Sc", 2.904, 2.249, 10.908], ["Al", 5.78, 2.303, 10.933], ["Al", 0.0, 2.288, 10.972], ["Al", 1.522, 6.951, 11.897], ["Al", 10.038, 6.951, 11.897], ["Al", 4.325, 6.918, 11.934], ["Al", 7.234, 6.919, 11.934], ["Mo", 5.78, 4.601, 12.448], ["Sc", 0.0, 4.712, 12.913], ["Al", 7.172, 2.307, 13.252], ["Al", 4.388, 2.307, 13.251], ["Al", 10.091, 2.26, 13.263], ["Al", 1.469, 2.26, 13.262], ["Sc", 8.539, 4.729, 13.64], ["Sc", 3.021, 4.728, 13.641], ["Al", 10.162, 6.978, 14.623], ["Al", 1.398, 6.978, 14.622], ["Al", 4.414, 7.012, 14.662], ["Al", 7.146, 7.012, 14.662], ["Al", 2.908, 2.335, 15.568], ["Al", 8.652, 2.336, 15.568], ["Sc", 0.001, 2.279, 15.617], ["Sc", 5.78, 2.316, 15.637], ["Al", 10.141, 4.686, 16.187], ["Al", 1.418, 4.686, 16.187], ["Al", 4.332, 4.672, 16.319], ["Al", 7.228, 4.672, 16.319], ["Sc", 2.895, 6.996, 17.167], ["Sc", 8.665, 6.996, 17.167], ["Al", 0.001, 6.985, 17.154], ["Al", 5.78, 6.995, 17.185], ["Al", 10.106, 2.282, 18.024], ["Al", 1.455, 2.282, 18.025], ["Al", 4.331, 2.277, 18.047], ["Al", 7.229, 2.278, 18.047], ["Sc", 0.0, 4.643, 18.793], ["Al", 2.886, 4.643, 18.819], ["Al", 8.673, 4.643, 18.819], ["Sc", 5.78, 4.651, 18.834], ["Al", 4.329, 6.996, 19.691], ["Al", 1.447, 6.989, 19.677], ["Al", 10.112, 6.989, 19.677], ["Al", 7.23, 6.996, 19.691], ["Al", 5.78, 2.288, 20.531], ["Al", 0.0, 2.29, 20.521], ["Sc", 8.673, 2.283, 20.514], ["Sc", 2.887, 2.283, 20.514], ["Al", 7.233, 4.65, 21.347], ["Al", 4.327, 4.65, 21.347], ["Al", 1.447, 4.649, 21.343], ["Al", 10.112, 4.649, 21.343], ["Al", 8.67, 7.007, 22.187], ["Al", 2.889, 7.007, 22.187], ["Sc", 0.0, 7.005, 22.183], ["Sc", 5.78, 7.006, 22.186]], "upper_crystal": {"fills_the_heights_above_A": 22.611, "vectors_A": [[-5.7793, 0.0, 0.0], [0.0, -7.0782, 0.0], [2.8897, -2.3594, 1.6684]], "atoms_A": [["Sc", 5.78, 4.657, 18.857], ["Al", 7.225, 4.657, 21.36], ["Al", 4.335, 4.657, 21.36], ["Al", 5.78, 2.297, 20.525]]}}, "run_times": ["r²SCAN relaxation between two leads, in our DFT code (156 atoms): 12 s on one H200.", "r²SCAN relaxation of a bicrystal and its third vector, in our DFT code, 4 runs (120 to 240 atoms): 41 to 144 s each on 32 vCPUs (AMD EPYC, AMD EPYC 9755, Intel Xeon).", "r²SCAN relaxation between two leads, in our DFT code, 2 runs (156 to 312 atoms): 86 to 175 s each on 32 vCPUs (AMD EPYC).", "r²SCAN transmission in our DFT code, 2 runs (236 to 472 atoms): 149 to 1,879 s each on one H100.", "PBEsol transmission in our DFT code (472 atoms): 388 s on one H100.", "LAK transmission in our DFT code (472 atoms): 3,365 s on one H100.", "PBEsol transmission in our DFT code, 2 runs (236 atoms): 1,768 to 2,206 s each on 32 vCPUs (AMD EPYC, Intel Xeon).", "LAK transmission in our DFT code, 2 runs (236 atoms): 2,764 to 5,206 s each on 32 vCPUs (AMD EPYC).", "r²SCAN transmission in our DFT code (236 atoms): 2,973 s on 32 vCPUs (AMD EPYC)."]}